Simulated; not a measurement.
{"formula": "Ti3Al2O", "space_group": "P4_132", "property": "optical response and colour of a metal", "method": {"name": "r²SCAN", "program": "dft", "known_error": "In our tests on 21 metals, its reflectance near 633 nm missed the measured one by 4 percentage points in the median, but by 19 to 28 in copper, TiN and AuAl₂, and in an earlier test by 38 in VN."}, "notes": ["The spectrum is that of independent particles, without local fields or spin–orbit coupling. The free electrons' damping isn't calculated, but taken as 0.1 eV. The transitions between bands are smeared by 0.1 eV, and their lifetimes, which would smooth peaks and dips, are left out.", "A reflectance is a flat surface's at normal incidence, and the colour is that of its mirror reflection in daylight. They and ε are means over polarisations. The film is free-standing and has that mean ε, and the sunlight is AM1.5G. The sphere is far smaller than the wavelength, and a value for a range is a mean over photon energy. The dip is the lowest clear local minimum from 390 to 750 nm, and its place is only rough.", "The lowest plasmon is taken as the first energy at which ε₁ rises through zero with an ε₂ under 2, or under 5 if that zero is sharp. The strongest peak of energy loss can lie far higher. Over 8 eV ε₁ often grazes zero, so the plasmon can be many eV wide, and another zero could have counted. Its energy hasn't been tested against measurement."], "structure": {"cell": {"a": 6.885}, "sites": [["Ti", "12d", 0.125, 0.2073, 0.4573], ["Al", "8c", 0.0719, 0.0719, 0.0719], ["O", "4a", 0.375, 0.375, 0.375]], "relaxed_in": "r²SCAN", "starting_structure": "a calculated one from the Alexandria database"}, "values": {"unscreened_plasma_energy_of_free_electrons_eV": 1.62, "lowest_plasmon_eV": 16.29, "interband_onset_eV": null, "reflectance_percent": {"450 nm": 51, "550 nm": 52, "633 nm": 52, "650 nm": 53}, "permittivity_at_633_nm": {"ε1": 3.0, "ε2": 21}, "dip_in_reflectance": {"wavelength_nm": 390, "reflectance_percent": 43}, "interband_ε2": {"0.5 eV": 61, "0.75 eV": 50, "1 eV": 37, "1.25 eV": 25, "1.5 eV": 23, "2 eV": 21, "3 eV": 13, "5 eV": 11}, "colour_CIELAB": {"L*": 77, "a*": 0, "b*": 2, "C*": 2}, "sunlight_absorbed_by_an_opaque_piece_percent": 45, "daylight_through_a_10_nm_film_percent": 23, "absorption_of_a_small_sphere_in_water_um2_per_um3": {"400 to 700 nm": 15, "700 to 1350 nm": 5.3}, "mean_interband_ε2_from_800_to_2500_nm": 37}, "ground_state": {"method": "r²SCAN", "program": "dft", "energy_above_hull_meV_per_atom": 0, "magnetic_order": "none"}, "notes_on_the_results": {"notes": ["The mean ε₁ first rises through zero at 0.55 eV, but with an ε₂ of 56 that is too damped to count as a plasmon. The lowest zero that is sharp, or has little loss, is the plasmon at 16.29 eV.", "The mean ε₂ of the transitions between bands is already over 1 at 0.3 eV, the lowest energy that is looked at, so no onset is given. A clear window, in which it stays under 1 just above the plasmon, is looked for only where the plasmon lies under 5 eV.", "The absorption of a small sphere of it in water has no strong, clear peak between 0.5 and 5 eV, but rises to 45 μm² per μm³ by 5 eV. The sphere's plasmon needs ε₁ near −3.5 and a small ε₂."]}, "run_times": {"this_property": ["r²SCAN single point with independent-particle optics (24 atoms, 256 k-points, 162 empty bands): 34 min on 4 vCPUs (AMD EPYC)."]}}